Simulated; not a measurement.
{"formula": "Sr2Sn", "space_group": "Pnma", "property": "point defect", "of": {"defect": "B on Sn's site"}, "method": {"name": "HSE06 supercell at one k-point, with the atoms held where r²SCAN left them after a search in PBEsol, and corrected for its size", "program": "VASP 6.6.1, with our DFT code for the band gap and the permittivities, our DFT code for the step to the valence-band top, and pydefect 0.10.1 for the correction", "known_error": "Only two deep acceptors' levels were checked, which were 0.06 and 0.13 eV deeper than measured. Any check of this hybrid's levels against measurement, here or in the notes, used r²SCAN's step from the supercell's highest filled level to the valence-band top. None was repeated with the hybrid's own step, which is used here. That step is calculated in our DFT code, and is taken to be the same in VASP."}, "notes": ["Charges from +1 to −1 were calculated, in a supercell of 48 atoms whose images lie 13.2 Å apart. There, at one mean-value k-point, away from Γ, VASP relaxed nine defect structures with PBEsol, and then, with r²SCAN, the best at each charge that the defect held. A relaxation stops, often at its first step in the second functional, once it is predicted to gain under 4 meV more in the first or 8 meV in the second, and that gain is counted. One that runs out of steps may have up to 50 meV left. The size correction (after Kumagai and Oba) uses a static permittivity of 21 to 25 by axis, from our DFT code's perturbation theory with r²SCAN. That functional gives this crystal a direct gap of only 0.52 eV, so the permittivity is a rough one, from a coarse k-mesh that avoids the points of high symmetry.", "Only the nearest neighbours are listed, so longer bonds may be left out."], "caution": "The crystal's structure or ground state is in some doubt; see the notes after the results.", "values": {"host_band_gap_eV": 0.59, "stable_charges": [0, -1], "transition_levels": [{"charges": "0/-1", "above_valence_band_eV": 0.43, "below_conduction_band_eV": 0.16}]}, "structure": {"cell": {"a": 8.462, "b": 5.377, "c": 10.102}, "sites": [["Sr", "4c", 0.0205, 0.25, 0.1793], ["Sr", "4c", 0.1544, 0.25, 0.5745], ["Sn", "4c", 0.2518, 0.25, 0.8941]], "relaxed_in": "r²SCAN", "starting_structure": "a measured one from the Crystallography Open Database"}, "ground_state": {"method": "r²SCAN", "program": "our DFT code", "energy_above_hull_meV_per_atom": 0, "magnetic_order": "none"}, "notes_on_the_results": {"notes": ["VASP then ran HSE06 on three of the defect's structures and on the perfect cell, with the atoms held. Those are the states that were stable in r²SCAN or might become so, and the hybrid hasn't tested any other charge. The valence-band top is the perfect cell's highest level, moved by HSE06's own step from its k-point to the true top, and the gap of 0.6 eV is HSE06's by our DFT code. These values leave out spin–orbit coupling, which narrows the ground state's gap by 0.02 eV. The step from the perfect cell's highest filled level to the valence-band top is 0.13 eV, by two HSE06 runs in our DFT code on r²SCAN's structures: the perfect supercell at its one k-point, and the crystal's own cell on a k-mesh. Having only one k-point shifts that level, usually downwards through the exact exchange, and counting the step from it cancels that error.", "As the Fermi level rises through the gap, the defect's charge goes from 0 to −1. (0/−1) lies 0.43 eV above the valence-band top and 0.16 eV below the conduction-band bottom. No positive state was found to be stable in the gap (though the crossing (+1/0) lies only 0.19 eV inside the valence band).", "Counting from the valence-band top, the study from r²SCAN's energies, in the same gap, has (0/−1) at 0.50 eV.", "At a charge of −1, it has 7 Sr at 2.98 to 3.53 Å, where Sn had 9 Sr at 3.33 to 3.96 Å (of which 2 Sr are now 4.32 to 4.36 Å away), and lies 0.3 Å off the site. At a charge of 0, with one unpaired electron and 57% of the atoms' spin on one B, it has 7 Sr at 2.96 to 3.68 Å, where Sn had 9 Sr at 3.33 to 3.96 Å (of which 2 Sr are now 4.35 Å away), and lies 0.3 Å off the site.", "The remaining notes are on the crystal's structure and ground state.", "Learned potentials relaxed some other structures of this formula and put them higher, and DFT didn't calculate them, so one may still be lower.", "At its size, the gap in r²SCAN is typically 20 to 40% too narrow, by our tests, and can be under half the real one."]}, "run_times": {"this_property": ["Our DFT code, r²SCAN single point, 2 runs (12 atoms): 14 s (24 k-points) and 25 s (90 k-points) on 4 vCPUs (Intel Xeon).", "Our DFT code, HSE06 single point with band energies (12 atoms, 32 k-points, bands at 2 k-points): 91 s on 32 vCPUs (AMD EPYC).", "Our DFT code, r²SCAN single point with band energies (12 atoms, 54 k-points, bands at 4 k-points): 20 s on 4 vCPUs (Intel Xeon).", "Our DFT code, r²SCAN DFPT permittivity and Born charges with their ground state (12 atoms, 24 k-points): 2.7 min on 16 vCPUs (AMD EPYC).", "Our DFT code, r²SCAN DFPT Γ-point phonons with their ground state (12 atoms, 24 k-points): 6.1 min on 16 vCPUs (AMD EPYC).", "pydefect, finite-size charge corrections, 12 runs: 2 to 3 s each on 4 vCPUs, summing to 27 s.", "Our DFT code, HSE06 single point of the perfect supercell for the step to the valence-band top (48 atoms, 1 k-point): 33 s on 16 vCPUs (Intel Xeon).", "Our DFT code, HSE06 single point with band edges for the step to the valence-band top (12 atoms, 45 k-points): 24 s on 16 vCPUs (Intel Xeon).", "Its runs, timed or not, include those on the perfect crystal, and the semilocal search for the defect's structures."]}}